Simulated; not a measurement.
{"formula": "MgCo3C", "space_group": "Pm-3m", "property": "electric field gradients and quadrupole couplings", "method": {"name": "r²SCAN", "program": "dft", "known_error": "In our tests on 74 crystals, none a known magnet or with a U, 83 quadrupole couplings lay typically 10% from the measured ones, but small ones can be far off, and in four salts with nearly degenerate d orbitals Fe's Mössbauer splittings were mostly 1.6 to 3 times too large."}, "notes": ["The gradients are for atoms at rest. Vzz is the tensor's principal value of largest size. A coupling is the size of eQVzz/h, for the isotope's tabulated quadrupole moment Q (Stone, IAEA, INDC(NDS)-0833, 2021).", "The remaining notes are on the crystal's structure and ground state.", "r²SCAN puts the magnetic metals Cr, Fe and Co too low in energy beside many of their compounds, so one that has been made can seem unstable, most of all where that element is among its competing phases.", "r²SCAN can give a metal moments that are too large, or that the real one lacks, and can choose the wrong order."], "caution": "Some of these results are doubtful; see the notes after them.", "structure": {"cell": {"a": 3.767}, "sites": [["Mg", "1a", 0, 0, 0], ["Co", "3c", 0, 0.5, 0.5], ["C", "1b", 0.5, 0.5, 0.5]], "relaxed_in": "r²SCAN", "starting_structure": "a calculated one from the Materials Project"}, "values": {"sites": {"Mg": {"Vzz_1e21_V_per_m2": 0.15, "asymmetry": 0.0, "isotope": "25Mg", "quadrupole_coupling_size_MHz": 0.723, "highest_NQR_line_MHz": 0.217}, "Co": {"Vzz_1e21_V_per_m2": -4.14, "asymmetry": 0.77, "Vzz_axis": "along ⟨100⟩ (towards a neighbouring C)", "isotope": "59Co", "quadrupole_coupling_size_MHz": 42.0, "highest_NQR_line_MHz": 8.44}, "C": {"Vzz_1e21_V_per_m2": -0.4, "asymmetry": 0.0}}}, "ground_state": {"method": "r²SCAN", "program": "dft", "energy_above_hull_meV_per_atom": 53, "magnetic_order": "antiferromagnetic"}, "notes_on_the_results": {"notes": ["By Löwdin's projections, Co's d orbitals hold 7.88 electrons, and dxy + dx²−y² − (dxz + dyz)/2 − dz² is +0.27, with z along the axis of Vzz. These counts move charge from anions to cations, so they compare only between sites with like neighbours, and to about 0.03 electron. A positive imbalance makes Vzz more positive, but uneven p orbitals, which aren't counted, often outweigh it.", "At Mg and C, a coarser mesh of k-points may change the gradient by up to a quarter, or by 0.04 × 10²¹ V/m² where it is small.", "The gradients are those of the magnetic state, whose order, uneven filling of the orbitals or slight distortion can give a site a gradient or an asymmetry that the structure's symmetry forbids. Where it makes a site's atoms differ, the largest is given. Vzz runs from −4.14 to +1.42 at Co. An NQR line leaves out the hyperfine field of that order, which would split it.", "The remaining notes are on the crystal's structure and ground state.", "In its magnetic order, a distortion strains the crystal by up to 1.4%, which is averaged out in the structure that is given."]}, "run_times": {"this_property": ["r²SCAN single point with electric field gradients, 2 runs (10 atoms, spin-polarised): 27 s (1,728 k-points) and 40 s (3,600 k-points) on 16 vCPUs (AMD EPYC).", "r²SCAN single point (10 atoms, 1,024 k-points, spin-polarised): 20 s on 16 vCPUs (AMD EPYC).", "Together these used 23 vCPU-minutes."]}}